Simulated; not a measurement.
{"formula": "Pr(HF)(BF4)2F", "space_group": "P2_1/m", "property": "dielectric response", "method": {"name": "r²SCAN perturbation theory, at 0 K", "program": "our DFT code", "known_error": "In our tests against measurements, in r²SCAN, electronic permittivities of main-group and closed-shell compounds were typically 4% too high (65 crystals), and static ones under 20 were 4% off (85, mostly measured at room temperature), but no tested crystal was molecular or hydrogen-bonded or had 4f in the core without being an oxide."}, "notes": ["Any group that turns in the real crystal, and would add to the static permittivity, is held here in one orientation.", "The indices and the reflectance, at normal incidence, hold well below the gap and above the vibrations, and the polarisability is by Clausius and Mossotti's relation. A single permittivity is a mean over directions, and the single index and the reflectance follow from the mean electronic permittivity. The principal indices are listed lowest first, and the birefringence is their spread.", "Tensors have x along a and y in the plane of a and b, and a Born tensor is that of the atom at its site's listed position, with a row for each direction of the field. An element's sites are numbered in the structure's order.", "The listed frequencies are harmonic, at Γ and transverse, with each degenerate set given once. Stability away from Γ wasn't calculated.", "The remaining notes are on the crystal's structure and ground state.", "Pr is calculated as trivalent, with its 4f electrons held in the core, so their moment and levels are left out. Its PAW file is pslibrary's, regenerated with an added f projector that was set by agreement with VASP.", "Pr's filled 4f level can really lie above the anions' bands, and narrow the gap greatly.", "The gap in r²SCAN is usually too narrow, unless a real 4f level lies inside it."], "caution": "Some of these results are doubtful; see the notes after them.", "structure": {"cell": {"a": 7.192, "b": 5.928, "c": 8.756, "beta": 112.88}, "sites": [["Pr", "2e", 0.2357, 0.25, 0.1582], ["B", "2e", 0.4219, 0.25, 0.8107], ["B", "2e", 0.739, 0.25, 0.5493], ["H", "2e", 0.9453, 0.25, 0.3636], ["F", "2a", 0, 0, 0], ["F", "2e", 0.2809, 0.25, 0.8868], ["F", "2e", 0.33, 0.25, 0.6428], ["F", "2e", 0.5757, 0.25, 0.3959], ["F", "2e", 0.9192, 0.25, 0.525], ["F", "2e", 0.9522, 0.25, 0.2561], ["F", "4f", 0.2695, 0.5575, 0.3605], ["F", "4f", 0.4527, 0.5573, 0.1322]], "relaxed_in": "r²SCAN", "starting_structure": "a calculated one from the Materials Project"}, "values": {"static_permittivity": 5.41, "electronic_permittivity": 1.98, "ionic_permittivity": 3.43, "refractive_index": 1.41, "principal_refractive_indices": [1.404, 1.41, 1.412], "birefringence": 0.008, "reflectance_below_the_gap": 0.029, "electronic_polarisability_Å3_per_formula_unit": 10.1, "static_permittivity_tensor": [[5.19, 0, -0.33], [0, 6.15, 0], [-0.33, 0, 4.9]], "electronic_permittivity_tensor": [[1.97, 0, 0], [0, 1.99, 0], [0, 0, 1.99]], "born_charges_e": [{"site": "Pr", "mean": 3.96, "tensor": [[3.81, 0, 0.2], [0, 4.21, 0], [0.29, 0, 3.85]]}, {"site": "B1", "mean": 2.51, "tensor": [[2.6, 0, 0.02], [0, 2.58, 0], [-0.25, 0, 2.35]]}, {"site": "B2", "mean": 2.57, "tensor": [[2.47, 0, 0.13], [0, 2.6, 0], [-0.18, 0, 2.65]]}, {"site": "H", "mean": 0.8, "tensor": [[0.8, 0, -0.64], [0, 0.43, 0], [-0.41, 0, 1.18]]}, {"site": "F1", "mean": -1.29, "tensor": [[-1.12, -0.61, -0.53], [-0.67, -1.51, -0.73], [-0.55, -0.67, -1.23]]}, {"site": "F2", "mean": -0.99, "tensor": [[-1.41, 0, 0.59], [0, -0.57, 0], [0.57, 0, -1.0]]}, {"site": "F3", "mean": -0.82, "tensor": [[-0.61, 0, -0.06], [0, -0.6, 0], [-0.01, 0, -1.25]]}, {"site": "F4", "mean": -1.0, "tensor": [[-0.92, 0, -0.6], [0, -0.58, 0], [-0.55, 0, -1.5]]}, {"site": "F5", "mean": -0.94, "tensor": [[-1.41, 0, 0.38], [0, -0.52, 0], [0.42, 0, -0.89]]}, {"site": "F6", "mean": -0.79, "tensor": [[-1.0, 0, 0.48], [0, -0.46, 0], [0.4, 0, -0.92]]}, {"site": "F7", "mean": -1.0, "tensor": [[-0.61, 0.19, 0.12], [0.23, -1.38, -0.58], [0.21, -0.6, -1.01]]}, {"site": "F8", "mean": -1.01, "tensor": [[-1.0, -0.59, -0.1], [-0.6, -1.41, -0.21], [-0.06, -0.16, -0.61]]}], "infrared_active_frequencies_cm-1": [32, 66, 80, 90, 93, 111, 117, 128, 139, 141, 147, 152, 167, 168, 177, 179, 185, 195, 313, 335, 348, 352, 375, 419, 490, 510, 516, 530, 536, 537, 545, 671, 776, 794, 841, 941, 1005, 1012, 1045, 1097, 1176, 3288], "permittivity_that_each_adds": [0.24, 0.03, 0.0, 0.05, 0.0, 0.1, 0.2, 0.24, 0.27, 0.11, 0.09, 0.16, 0.41, 0.19, 0.06, 0.34, 0.06, 0.06, 0.0, 0.0, 0.0, 0.0, 0.0, 0.11, 0.11, 0.01, 0.0, 0.0, 0.0, 0.01, 0.01, 0.06, 0.01, 0.01, 0.03, 0.07, 0.09, 0.09, 0.06, 0.07, 0.04, 0.02], "other_optical_frequencies_cm-1": [40, 62, 69, 80, 89, 107, 109, 123, 136, 140, 150, 159, 161, 171, 180, 191, 200, 315, 346, 350, 375, 376, 516, 518, 524, 524, 530, 535, 703, 780, 801, 821, 964, 968, 1031, 1033, 1091, 1205, 3281], "highest_polar_longitudinal_frequency_cm-1": 3342}, "ground_state": {"method": "r²SCAN", "program": "our DFT code", "energy_above_hull_meV_per_atom": 0, "magnetic_order_without_4f_moments": "none"}, "notes_on_the_results": {"notes": ["Of the 3.43 that the ions add to the mean permittivity, 0.41 comes from the vibration at 167 cm⁻¹ (kinetic energy 68% F and 27% Pr) and 0.34 from that at 179 cm⁻¹ (81% F and 17% Pr). The lowest vibration that adds 0.1 or more is at 32 cm⁻¹ (100% F), and adds 0.24. The polar vibrations' mean frequency, weighted by what each adds and taken over inverse squares, is 98 cm⁻¹.", "The lowest optical vibration's kinetic energy is 100% F, and the highest one's 95% H.", "A proton lies in a short hydrogen bond, which harmonic vibrations describe poorly.", "The structure's symmetry forbids piezoelectricity."]}, "run_times": {"this_property": ["Our DFT code, r²SCAN DFPT Γ-point phonons, permittivity and Born charges with their ground state (28 atoms, 30 k-points): 11 min on 16 vCPUs (AMD EPYC)."]}}